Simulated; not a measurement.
{"formula": "HfGe2", "space_group": "Cmcm", "property": "dilute substitutional solute", "of": {"solute": "V"}, "method": {"name": "r²SCAN supercell, relaxed in a fixed cell and corrected for its strain", "program": "dft", "known_error": "In pure non-magnetic metals, plain r²SCAN missed 22 measured heats of solution by 0.13 eV on average and up to 0.5, 32 changes of volume by 0.6 Å³ and up to 3.8, with transition metals' the worst, and 18 bindings with a vacancy by 0.07 eV and up to 0.2, and all three heats at saturation were 0.3 to 0.7 eV too high; no compound was checked."}, "notes": ["One atom of V took the place of one of Hf or Ge in a supercell of 54 atoms that repeats every 9.4 Å, and the atoms were relaxed in the fixed cell. Each of three unlike sites was calculated.", "An element's sites are numbered in the order in which the structure lists them.", "The values leave out spin–orbit coupling."], "structure": {"cell": {"a": 3.788, "b": 15.046, "c": 3.747}, "sites": [["Hf", "4c", 0, 0.1065, 0.25], ["Ge", "4c", 0, 0.4409, 0.25], ["Ge", "4c", 0, 0.7499, 0.25]], "relaxed_in": "r²SCAN", "starting_structure": "a measured one from the Crystallography Open Database"}, "values": {"replaces": "Hf", "heat_of_solution_from_its_element_eV": 0.31, "chemical_potential_of_the_replaced_atom_for_that_heat_from_its_element_eV": -1.44, "heat_of_solution_at_saturation_eV": 1.18, "change_of_volume_Å3_per_solute_atom": -5.0, "solute_moment_μB": 1.7}, "ground_state": {"method": "r²SCAN", "program": "dft", "energy_above_hull_meV_per_atom": 0, "magnetic_order": "none"}, "notes_on_the_results": {"notes": ["Its heat of solution on Hf is 0.31 eV, counted from bcc V (space group Im-3m). That is for the growth of the host that favours the solute most, with a chemical potential, counted from the element at 0 K, of −1.44 eV for Hf, in equilibrium with elemental Ge. The heat would be 0.62 eV on Ge1 and 0.85 eV on Ge2, in the growth that favours each. So those differences needn't be site preferences. The V prefers the site of Hf to that of Ge1 by 0.36 eV where the host is grown poorest in Hf, and the site of Hf to that of Ge1 by 0.18 eV where it is poorest in Ge. At saturation the heat on Hf is 1.18 eV, with chemical potentials, counted from the elements at 0 K, of −0.86 eV for V and −1.44 eV for Hf, in equilibrium with elemental Ge and solid Hf₂V₃Ge₄ from Alexandria. That heat depends on how stable solid Hf₂V₃Ge₄ really is, for which only a predicted structure was used. The higher the heat at saturation, the less dissolves.", "With the V on Hf, relaxing moves the nearest atoms: 10 Ge by 0.05 Å inwards on average. The V ends 0.12 Å off the site, and as nearest neighbours has 10 Ge at 2.71 to 3.20 Å. By the cell's stress and the host's bulk modulus, each atom of V would shrink the crystal by 5.0 Å³, or 28% of a mean atom's volume. The V has a moment of 1.70 μB. A real solute's may fluctuate or be screened, which this calculation can't show, and its size and heat depend on it. The cell has a net moment of 1.71 μB, along the solute's.", "On Ge1 the V would change the volume by −1.4 Å³, ends 0.69 Å off the site, has next to no moment, and has 6 Ge at 2.66 to 2.84 Å and 4 Hf at 2.78 Å. On Ge2 it would change the volume by −0.1 Å³, has a moment of 2.31 μB, and has 4 Ge at 2.62 Å and 4 Hf at 2.87 to 2.97 Å.", "No site between the atoms was calculated. Each cell was relaxed again after the V had been pushed 0.3 Å off its place, so that no symmetry could hold it. That gained no more than 0.02 eV. A lower form may still have been missed. Zero-point motion and the entropy of vibrations are left out."]}, "run_times": {"this_property": ["Choice of a supercell: 3 s on 16 vCPUs (AMD EPYC).", "r²SCAN single point (6 atoms, 1,296 k-points): 21 s on 4 vCPUs (AMD EPYC).", "r²SCAN single point, 2 runs (6 atoms, 1,296 k-points): 23 s each on 4 vCPUs (AMD EPYC).", "r²SCAN single point, 6 runs (54 atoms): from 61 s (16 k-points, spin-polarised) to 5.9 min (144 k-points, spin-polarised) on 16 vCPUs (AMD EPYC), summing to 19 min.", "r²SCAN relaxation in a fixed cell, 12 runs (54 atoms, 16 k-points): from 33 s (5 steps) to 5.5 min (spin-polarised, 16 steps) on 16 vCPUs (AMD EPYC), summing to 22 min.", "Together these used 11 vCPU-hours.", "Its runs, timed or not, include those on the perfect crystal, but not any shared ones behind its elements' energies and its competing phases."]}}